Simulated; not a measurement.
{"formula": "Cd3Te2Se", "space_group": "Cc", "property": "doping limits", "method": {"name": "r²SCAN+rVV10 supercells of the charged native defects, at one k-point, corrected for their size, and set against HSE06's band edges", "program": "VASP 6.6.1, with our DFT code for the band edges and the permittivity, and pydefect 0.10.1 for the correction", "known_error": "Where two crystals' limits differed by 0.75 eV or more, the one with the lower value had reached the higher measured carrier density in 26 of 26 p-type pairs, mostly against three oxides, and 36 of 47 n-type ones, and in wide gaps the limits can be too hopeful by 0.7 eV or more."}, "notes": ["The limits are from vacancies of Cd, Te and Se; interstitial Cd, Te and Se; the antisites Se on Cd, Te on Cd, Cd on Se and Cd on Te. Net charges are in brackets, with any spin. With its electrons paired, each is taken at its usual charges, or, if it has none, at growing charges of both signs, up to one that is too great for it, and beyond 4 only as far as its ions' full charges lead. Unpaired electrons are tried where one of those states has a level for them. A listed state needn't be the defect's stable one anywhere in the gap, and at a high charge may include carriers that the host traps beside it. The supercell has 48 atoms, and its images lie 11.9 Å apart. There, at one mean-value k-point, away from Γ, VASP relaxed 68 defect structures with PBEsol, and then, with r²SCAN+rVV10, each defect's best at each charge that it held. A relaxation stops, often at its first step in the second functional, once it is predicted to gain under 4 meV more in the first or 8 meV in the second, and that gain is counted. One that runs out of steps may have up to 50 meV left. The size correction (after Kumagai and Oba) uses a static permittivity of 10.4.", "A limit is the Fermi level at which the first of these native defects costs nothing, and says nothing of whether a dopant dissolves or is shallow.", "The remaining notes are on the crystal's structure and ground state.", "Without spin–orbit coupling, a narrow gap in r²SCAN+rVV10 of a compound of Sb, Te, Hg or Tl can be too wide as well as too narrow.", "With spin–orbit coupling a gap in r²SCAN+rVV10 is usually too narrow, so it needn't be nearer the real one than the gap without."], "caution": "Some of these results are doubtful; see the notes after them.", "structure": {"cell": {"a": 7.808, "b": 13.531, "c": 7.801, "beta": 109.37}, "sites": [["Cd", "4a", 0, 0.0756, 0], ["Cd", "4a", 0.0038, 0.2404, 0.5182], ["Cd", "4a", 0.0236, 0.4164, 0.0196], ["Te", "4a", 0.3831, 0.0846, 0.1373], ["Te", "4a", 0.3844, 0.2533, 0.6368], ["Se", "4a", 0.3839, 0.42, 0.138]], "relaxed_in": "r²SCAN+rVV10", "starting_structure": "a calculated one from the Alexandria database"}, "values": {"host_band_gap_eV": 1.47, "p_type_limit_above_valence_band_eV": -0.18, "n_type_limit_below_conduction_band_eV": -0.52, "growth_for_these_limits": "the best for each doping"}, "ground_state": {"method": "r²SCAN+rVV10", "program": "our DFT code", "energy_above_hull_meV_per_atom": 7, "magnetic_order": "none"}, "notes_on_the_results": {"notes": ["Aligned by the mean electrostatic potential, HSE06's valence-band top lies 0.23 eV below r²SCAN+rVV10's, and its conduction-band bottom 0.21 eV above r²SCAN+rVV10's, whose gap is 1.03 eV with the supercell's settings. These values leave out spin–orbit coupling, which narrows the ground state's gap by 0.21 eV. The chemical potentials are bounded by the crystal's competing phases, calculated in our DFT code with r²SCAN+rVV10 at 0 K. Any lower form of its own formula is ignored. These energies put the crystal 7 meV per atom above its competing phases of other formulas, which is within the functional's error, so it is taken as level with them, which narrows the chemical potentials' range or fixes them.", "p-type limit: −0.18 eV, counted from the valence-band top into the gap, and so inside the band. Only with the Fermi level there would interstitial Cd (2+) cost nothing. By HSE06's edges that is too near the edge to tell whether p-type doping is hindered. This is with chemical potentials, counted from the elements at 0 K, of −1.03 eV for Cd, 0.00 eV for Te and −0.42 eV for Se, in equilibrium with elemental Te, solid CdSe from the Materials Project and solid CdTe from the Materials Project.", "In that growth, with the Fermi level at the valence-band top, the formation energies, in the order in which the donors would pin it, are 0.36 eV for interstitial Cd (2+), 0.89 eV for Te on Cd (2+), 1.12 eV for the Te vacancy (2+), 1.22 eV for the Se vacancy (2+), 2.81 eV for Cd on Se (4+), 2.90 eV for Cd on Te (4+), 1.65 eV for Se on Cd (2+), 2.71 eV for Cd on Se (3+, spin 1/2), 2.75 eV for Cd on Te (3+, spin 1/2), 1.07 eV for Te on Cd (+, spin 1/2), 2.40 eV for Cd on Te (2+), 2.42 eV for Cd on Se (2+), 1.66 eV for Se on Cd (+, spin 1/2), 3.20 eV for Cd on Te (+, spin 1/2) and 3.32 eV for Cd on Se (+, spin 1/2). Where a defect costs more at a greater charge, by these energies it never takes that charge with the Fermi level in the gap. Interstitial Cd (2+) has 1 Se at 2.73 Å, 3 Te at 2.84 Å and 3 Cd at 3.24 to 3.32 Å.", "n-type limit: −0.52 eV, counted from the conduction-band bottom into the gap, and so inside the band. Only with the Fermi level there would the Cd vacancy (2−) cost nothing. This is with chemical potentials, counted from the elements at 0 K, of 0.00 eV for Cd, −1.03 eV for Te and −1.45 eV for Se, in equilibrium with elemental Cd, solid CdSe from the Materials Project and solid CdTe from the Materials Project.", "In that growth, with the Fermi level at the conduction-band bottom, the formation energies, in the order in which the acceptors would pin it, are 1.03 eV for the Cd vacancy (2−), 1.74 eV for the Te vacancy (2−), 1.80 eV for the Se vacancy (2−), 2.38 eV for Cd on Te (2−), 4.88 eV for Cd on Te (4−), 3.77 eV for Cd on Te (3−, spin 1/2), 2.55 eV for Cd on Se (2−), 5.31 eV for Cd on Se (4−), 4.04 eV for Cd on Se (3−, spin 1/2), 1.73 eV for the Se vacancy (−, spin 1/2), 1.81 eV for the Te vacancy (−, spin 1/2), 3.65 eV for interstitial Se (2−), 2.00 eV for the Cd vacancy (−, spin 1/2), 2.05 eV for Cd on Te (−, spin 1/2), 4.44 eV for interstitial Te (2−), 2.24 eV for Cd on Se (−, spin 1/2) and 3.57 eV for interstitial Se (−, spin 1/2). Where a defect costs more at a greater charge, by these energies it never takes that charge with the Fermi level in the gap. For interstitial Te (−) there is only a rough estimate from PBEsol, by which it would pin the Fermi level later. Around the Cd vacancy (2−), its nearest Se (at first 2.65 Å away) moves about 0.2 Å inwards, and its 3 nearest Te (at first 2.81 Å away) move about 0.35 Å inwards.", "Se on Cd (4+), Se on Cd (3+), Te on Cd (4+) and Te on Cd (3+) are left out, since each doesn't hold that charge here, and takes electrons from the valence band or from distant atoms. Whether a defect holds a charge was tested only in PBEsol or r²SCAN, so a state that is left out might be held with the Fermi level between r²SCAN's band edge and HSE06's. The p-type limit lies beyond r²SCAN's own band edge, so such a state could pin the Fermi level sooner. A hole or an electron in a wide orbital that is made of a band's own states is taken to move with that band's edge from r²SCAN to HSE06. The formation energies above include that change, which is 0.23 eV for the Cd vacancy (−, spin 1/2), 0.41 eV for Cd on Se (4−) and 0.21 eV for Cd on Se (3−, spin 1/2)."]}, "run_times": {"this_property": ["Our DFT code, r²SCAN single point, 2 runs (12 atoms): 49 s (3×3×3 k-mesh) and 52 s (108 k-points) on 4 vCPUs.", "Our DFT code, r²SCAN single point with band energies, 2 runs (12 atoms, 3×3×3 k-mesh): 15 s (bands at 5 k-points) and 65 s (bands at 80 k-points) on 4 vCPUs.", "Our DFT code, HSE06 single point (12 atoms, 36 k-points): 3.1 min on 16 vCPUs (AMD EPYC).", "Our DFT code, r²SCAN single point with band energies (12 atoms, 60 k-points, bands at 4 k-points): 60 s on 4 vCPUs (Intel Xeon Platinum 8259CL).", "Our DFT code, r²SCAN DFPT Γ-point phonons, permittivity and Born charges with their ground state (12 atoms, 4×4×4 k-mesh, 6×6×6 k-mesh for the density and further k-points of its own for the field's response): 17 s on one H100 GPU.", "pydefect, finite-size charge corrections, 101 runs: 2 to 4 s each on 4 vCPUs (Intel Xeon), summing to 3.6 min.", "Its runs, timed or not, include those on the perfect crystal, and any on an element, but not those behind its hull of competing phases."]}}